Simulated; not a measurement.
{"formula": "YbPO4", "space_group": "I4_1/amd", "property": "relaxed structure and ground state", "method": {"name": "revPBE+D3", "program": "dft", "in_general": "The crystal is relaxed with density functional theory in a plane-wave PAW code, using revPBE+D3, with spin. That is revPBE, a GGA functional, with the D3(BJ) correction for dispersion forces. DFT starts from a learned potential's guess (PET-MAD or PET-OMat) where that lies near the starting structure, and from the starting structure too where the guess goes far. A few collinear magnetic orders are tried wherever a moment survives, and the relaxation keeps the starting symmetry unless such an order lowers it. All this is at 0 K, for perfectly ordered crystals, without zero-point energy, spin–orbit coupling or a Hubbard U.", "caveats": ["The ground state's runs didn't search the filling of the open d or f shell, so a state of lower energy, perhaps with a gap, may have been missed."]}, "notes": ["Yb's 4f electrons are in the valence. Functionals often place such levels poorly, and we haven't tested revPBE+D3 on them."], "values": {"volume_Å3_per_atom": 11.87, "density_g_per_cm3": 6.25, "formation_energy_eV_per_atom": -2.688, "band_gap_eV": 0.0, "magnetic_order": "ferromagnetic", "net_spin_moment_μB_per_formula_unit": 1.0, "largest_atomic_spin_moment_μB": 0.81}, "structure": {"origin_choice": 2, "cell": {"a": 6.866, "c": 6.044}, "sites": [["Yb", "4a", 0, 0.75, 0.125], ["P", "4b", 0, 0.25, 0.375], ["O", "16h", 0, 0.0734, 0.2148]], "relaxed_in": "revPBE+D3", "starting_structure": "a measured one from the Crystallography Open Database", "before_relaxation": {"space_group": "I4_1/amd", "origin_choice": 2, "cell": {"a": 6.809, "c": 5.964}, "sites": [["Yb", "4a", 0, 0.75, 0.125], ["P", "4b", 0, 0.25, 0.375], ["O", "16h", 0, 0.074, 0.215]]}}, "measured": ["Measured at an unlisted temperature: a = 6.809 Å and c = 5.964 Å (Ni et al., American Mineralogist 80, 21, 1995; COD 9001660). The relaxed volume is 3.0% larger. In the measured cell, the relaxed fractional coordinates put every atom within 0.01 Å of its measured place."], "notes_on_the_results": {"notes": ["Relaxed YbPO₄: space group I4_1/amd, 12 atoms in the primitive cell, 11.87 Å³ per atom, 6.25 g/cm³", "Neighbours: Yb has 8 O (4 at 2.29 and 4 at 2.39 Å) [distorted YbO₈ triangular dodecahedron]. P has 4 O at 1.55 Å. O has 1 P at 1.55 Å and 2 Yb at 2.29 and 2.39 Å. The shortest Yb–Yb distance is 3.75 Å.", "Formation energy: −2.688 eV per atom, from fcc Yb (space group Fm-3m), black P (space group Cmce; measured enthalpies start from red P or else from white P, which lies higher) and O₂ molecules.", "Magnetism: ferromagnetic, with a net moment of 1.00 μB per formula unit (μ₀M = 0.164 T). The moments within atomic spheres, whose radii are about 0.4 of each atom's shortest bond and so grow with it, are Yb 0.81, O 0.04 μB.", "This is the lowest state found from 12 collinear starts. On the structure relaxed from parallel spins, rougher runs with fewer k-points give the states these energies in meV per Yb, by the share of Yb–Yb pairs that are opposed: parallel, 0; 1/4 at 3.75 Å, 1/4 at 5.69 Å and half at 5.72 Å, +11.5; 1/4 at 3.75 Å, 3/4 at 5.69 Å and half at 5.72 Å, +18.5; half at 3.75 Å, half at 5.69 Å and all at 5.72 Å, +22; all at 3.75 Å, all at 5.69 Å and none at 5.72 Å, +50. An order that turns over less often, as with two layers up and two down, or unevenly, as with one spin in four, lies closer to parallel spins, at +11.5 meV per Yb in the rougher runs, but isn't counted as the best other state. The list leaves out further states, from +22 up.", "Band gap (revPBE+D3): none, so it is a metal. The density of states at the Fermi level, averaged over about 0.1 eV, is 1.40 per eV per atom. Its spin polarisation is 100%, in favour of the minority spin. It is a half-metal: the majority spin has a gap of 6.15 eV, with the Fermi level 0.43 eV above the gap's lower edge."]}, "run_times": {"this_calculation": ["revPBE+D3 single point, 14 runs: from 4 s (12 atoms, 5×5×5 k-mesh, light settings) to 2.4 min (24 atoms, 72 k-points, spin-polarised, light settings) on 4 vCPUs (AMD EPYC), summing to 6.1 min.", "revPBE+D3 single point, 4 runs (spin-polarised, light settings): from 31 s (24 atoms, 108 k-points) to 63 s (24 atoms, 96 k-points) on 16 vCPUs (AMD EPYC), summing to 2.7 min.", "revPBE+D3 relaxation, 2 runs (12 atoms, 256 k-points, spin-polarised): 34 s (7 steps) and 39 s (8 steps) on 16 vCPUs (AMD EPYC).", "revPBE+D3 single point with band energies (12 atoms, 9×9×9 k-mesh, bands at 149 k-points, spin-polarised): 22 s on 16 vCPUs (AMD EPYC).", "revPBE+D3 single point with band energies (12 atoms, 9×9×9 k-mesh, bands at 9 k-points, spin-polarised): 23 s on 4 vCPUs (AMD EPYC).", "s-dftd3, D3 dispersion energies at several volumes (12 atoms): 1 s on 4 vCPUs (AMD EPYC).", "Together these used 94 vCPU-minutes."]}}